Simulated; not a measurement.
{"formula": "AgTe", "space_group": "C2/m", "property": "band gap", "method": {"name": "HSE06, without phonons or spin–orbit coupling, but for the values that name the coupling", "program": "dft", "known_error": "In our tests HSE06 closed several narrow gaps, of up to 0.3 eV, and an optical one of 0.75 eV. A zero can also be false where the real crystal has a lower symmetry."}, "notes": ["The calculation keeps the crystal's symmetry, so it could miss a gap that needs orbitals or charges to order, or atoms to pair."], "structure": {"cell": {"a": 8.87, "b": 3.121, "c": 8.619, "beta": 121.52}, "sites": [["Ag", "4i", 0.1896, 0, 0.0999], ["Te", "4i", 0.02, 0, 0.2974]], "relaxed_in": "r²SCAN+rVV10", "starting_structure": "a calculated one from the Alexandria database"}, "values": {"band_gap_eV": 0.0, "band_gap_with_spin_orbit_eV": 0.0}, "measured": ["Measured on AgTe (orthorhombic, Pnma): band gap 0.73 eV."], "ground_state": {"method": "r²SCAN+rVV10", "program": "dft", "energy_above_hull_meV_per_atom": 30, "band_gap_eV": 0.0, "band_gap_with_spin_orbit_eV": 0.0, "magnetic_order": "none"}, "notes_on_the_results": {"notes": ["When HSE06 is made self-consistent with spin–orbit coupling, there is still no gap.", "The remaining notes are on the crystal's structure and ground state.", "Another structure of this formula, a measured one (COD 9003495) in space group Pnma, lies 22 meV per atom below the crystal."]}, "run_times": {"this_property": ["HSE06 single point with band energies (4 atoms, 162 k-points, bands at 7 k-points): 13 s on 16 vCPUs (AMD EPYC).", "HSE06 single point (4 atoms, 162 k-points): 15 s on 16 vCPUs (AMD EPYC).", "r²SCAN+SOC single point with band energies (4 atoms, 300 k-points, with a search for the band edges over many further k-points): 16 s on 16 vCPUs (AMD EPYC).", "HSE06+SOC single point with band energies (4 atoms, 162 k-points, bands at 3 k-points): 99 s on 16 vCPUs (AMD EPYC).", "r²SCAN single point (4 atoms, 108 k-points): 5 s on 4 vCPUs (AMD EPYC).", "r²SCAN single point (4 atoms, 2,400 k-points): 13 s on 16 vCPUs (AMD EPYC).", "r²SCAN single point with band energies (4 atoms, 525 k-points, bands at 590 k-points): 11 s on 16 vCPUs (AMD EPYC).", "Together these used 45 vCPU-minutes."]}}